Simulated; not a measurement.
{"formula": "MgNi4B4", "space_group": "P4_2/n", "property": "electric field gradients and quadrupole couplings", "method": {"name": "r²SCAN", "program": "our DFT code", "known_error": "In our tests on 74 crystals, 83 quadrupole couplings of various elements lay typically 10% from the measured ones, and within 25% four times in five, though small ones can be far off."}, "notes": ["The gradients are for atoms at rest. Vzz is the tensor's principal value of largest size. A coupling is the size of eQVzz/h, for the isotope's tabulated quadrupole moment Q (Stone, IAEA, INDC(NDS)-0833, 2021).", "The gradient at Ni is less sure than the known error says. In our repeats of gradients over 0.3 × 10²¹ V/m² that passed our other checks, our DFT code's and VASP's sizes differed by over a quarter at 17 of 48 sites of Ni and 12 of 44 of Ir, against 4% of all others."], "caution": "Some of these results are doubtful; see the notes after them.", "values": {"sites": {"Mg": {"Vzz_1e21_V_per_m2": 2.61, "asymmetry": 0.0, "isotope": "25Mg", "quadrupole_coupling_size_MHz": 12.5, "highest_NQR_line_MHz": 3.76}, "Ni": {"Vzz_1e21_V_per_m2": -1.57, "asymmetry": 0.16, "isotope": "61Ni", "quadrupole_coupling_size_MHz": 6.13, "highest_NQR_line_MHz": 3.08}, "B": {"Vzz_1e21_V_per_m2": 1.51, "asymmetry": 0.26, "Vzz_axis": "at right angles to c", "isotope": "11B", "quadrupole_coupling_size_MHz": 1.48, "highest_NQR_line_MHz": 0.748}}}, "structure": {"origin_choice": 2, "cell": {"a": 6.719, "c": 3.927}, "sites": [["Mg", "2a", 0.25, 0.25, 0.25], ["Ni", "8g", 0.1171, 0.6208, 0.1276], ["B", "8g", 0.066, 0.9256, 0.1351]], "relaxed_in": "r²SCAN", "starting_structure": "a guess, made by putting other elements into a known structure and scaling its cell"}, "ground_state": {"method": "r²SCAN", "program": "our DFT code", "energy_above_hull_meV_per_atom": 102, "magnetic_order": "none"}, "notes_on_the_results": {"notes": ["By Löwdin's projections, B's p orbital along the axis of Vzz holds 0.87 electrons, and the two across it 1.00 each on average. These counts move charge from anions to cations, so they compare only between sites with like neighbours, and to about 0.03 electron. In our tests an imbalance of under 0.2 electron followed the gradient poorly.", "At Mg and Ni, a coarser mesh of k-points may change the gradient by up to a quarter, or by 0.04 × 10²¹ V/m² where it is small."]}, "run_times": {"this_property": ["Our DFT code, r²SCAN single point with electric field gradients, 2 runs (18 atoms): 10 s (1,024 k-points) and 18 s (504 k-points) on 16 vCPUs.", "Our DFT code, r²SCAN single point (18 atoms, 504 k-points): 18 s on 16 vCPUs (Intel Xeon).", "Together these used 12 vCPU-minutes."]}}